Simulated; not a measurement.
{"formula": "CsTlMoBr6", "space_group": "P-31c", "property": "band gap", "method": {"name": "HSE06, without phonons or spin–orbit coupling", "program": "dft", "known_error": "In our one test on a magnet of a 4d or 5d metal HSE06's gap was about 2 eV wider than the measured one, and in 44 magnetic insulators of 3d metals it missed by 0.7 eV on average."}, "notes": ["The least direct gap is taken within one spin.", "Spin–orbit coupling, which is left out, may narrow this gap.", "In our tests on 202 insulators with thallium, it took 0.15 eV off the gap in the median, and up to 1.0.", "HSE06's band edges were sought on its k-mesh, at points where the ground state's bands lie at or near their edges, and where its own levels pointed to a narrower gap. So a place that symmetry doesn't fix is usually taken from those bands, and is only rough.", "An atomic sphere holds only a third to three quarters of a 4d or 5d ion's spin.", "Coordinates of k are in the reciprocal axes of the conventional cell.", "The remaining notes are on the crystal's structure and ground state.", "r²SCAN+U+rVV10 can choose the wrong magnetic order, or give one to a crystal that really has none."], "caution": "The crystal's structure or ground state is in some doubt; see the notes after the results.", "values": {"band_gap_eV": 1.07, "gap_type": "between opposite spins", "valence_top_at": "near k = (0.21, 0.17, 0.25)", "conduction_bottom_at": "Γ", "least_direct_gap_eV": 1.46, "least_direct_gap_at": "M", "band_gap_with_spin_orbit_eV": null, "sizes_of_the_largest_moments_within_atomic_spheres_μB": {"Mo": 2.11, "Tl": 0.22}}, "structure": {"cell": {"a": 7.277, "c": 15.641}, "sites": [["Cs", "2b", 0, 0, 0], ["Tl", "2c", "1/3", "2/3", 0.25], ["Mo", "2d", "2/3", "1/3", 0.25], ["Br", "12i", 0.0387, 0.3799, 0.6523]], "relaxed_in": "r²SCAN+U+rVV10 (U = 2.7 eV on Mo)", "starting_structure": "a calculated one from the Alexandria database"}, "ground_state": {"method": "r²SCAN+U+rVV10", "program": "dft", "energy_above_hull_meV_per_atom": 88, "band_gap_eV": 0.58, "band_gap_with_spin_orbit_eV": 0.56, "magnetic_order": "ferromagnetic", "kind_of_order_is_decided_in_this_method": false}, "notes_on_the_results": {"notes": ["The valence top is in the minority spin, and the conduction bottom in the other.", "HSE06 with spin–orbit coupling isn't set up here for magnets. The change that the coupling makes in r²SCAN+U+rVV10 would leave a gap of 1.05 eV, but what it does to this partly filled shell there needn't hold in HSE06.", "The remaining notes are on the crystal's structure and ground state.", "The magnetic order is undecided, since the lowest states are too close to rank with confidence.", "The gap depends on the order: in r²SCAN+U+rVV10 and on the same k-points, another state, with opposed spins and no net moment, has a gap that is 0.07 eV wider.", "The gap in r²SCAN+U+rVV10 may be too narrow, but a U on Mo or W can also open a gap in a crystal that is really a metal."]}, "run_times": {"this_property": ["HSE06 single point with band energies (18 atoms, 12 k-points, bands at 3 k-points, spin-polarised): 92 s on 16 vCPUs (Intel Xeon).", "HSE06 single point with band energies (18 atoms, 12 k-points, bands at 3 k-points, spin-polarised): 49 s on 32 vCPUs (Intel Xeon).", "PBEsol+U single point, 6 runs (18 atoms, 4 k-points, spin-polarised): 11 to 22 s each on 4 vCPUs (Intel Xeon), summing to 1.8 min.", "PBEsol+U search for the lowest filling of the orbitals (18 atoms, 4 k-points, spin-polarised, light settings): 28 s on 4 vCPUs (Intel Xeon).", "Together these used 60 vCPU-minutes."]}}